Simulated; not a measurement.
{"formula": "Y3FeCo8", "space_group": "R-3m", "property": "orbital make-up of the electronic states", "method": {"name": "r²SCAN, with Löwdin's projections of the states", "program": "our DFT code", "known_error": "In our tests on 61 crystals, our DFT code and VASP agreed within 0.05 eV on a centre and 1 point on a share nine times in ten, but another choice of orbitals often changes a share by 10 to 60% of itself, and typically moves a centre by 0.1 eV, or by 0.3 for an early metal's d and 0.7 for a metal's p."}, "notes": ["Our DFT code projects the states on free atoms' orbitals, made orthogonal by Löwdin's method, and our own script averages over energy, so counts and shares are approximate.", "A shell's centre is the mean energy of the middle 80% of its filled states, over all its element's atoms, and its marks are the means around their 10% and 90% points. Its count includes its share of the bonds, so a formally empty shell has one too.", "Energies are from the Fermi level, and states are counted down to −12 eV, or −17 for Y 4d. A shell may have gaps between its marks, so its centre is a mean and needn't be a level. Weight in a distant band can pull a mark far out, and the centre too.", "Densities of states are of both spins, and are converged to about 5%, except beside narrow peaks and in dips. Those at the Fermi level are averaged over about 0.1 eV, so beside a steep edge they take in its tail.", "The rest of the states lies in shells that aren't named, such as most elements' outer s, or in no orbital, as between the atoms. Most metals' empty p shells aren't projected on, so their neighbours' counts and shares take in part of that weight.", "The d shell of Y is wide enough to take in part of the neighbours' states, so its weight in the filled states and at the Fermi level can be too high.", "The remaining notes are on the crystal's structure and ground state.", "r²SCAN puts the magnetic metals Cr, Fe and Co too low in energy beside many of their compounds, so one that has been made can seem unstable, most of all where that element is among its competing phases.", "r²SCAN can give a metal moments that are too large, or that the real one lacks, and can choose the wrong order."], "values": {"filled_shells": {"Y 4d": {"electrons_per_atom": 2.3, "centre_eV": -2.48, "lower_mark_eV": -4.8, "upper_mark_eV": -0.6}, "Fe 3d": {"electrons_per_atom": 6.7, "centre_eV": -2.76, "lower_mark_eV": -4.3, "upper_mark_eV": -1.1}, "Co 3d": {"electrons_per_atom": 7.8, "centre_eV": -2.55, "lower_mark_eV": -4.3, "upper_mark_eV": -0.9}}, "states_at_the_fermi_level_per_eV_per_atom": 0.98, "mean_states_per_eV_per_atom_in_ranges_from_the_fermi_level": {"−1.5 to 0 eV": 1.0, "−0.3 to 0 eV": 0.81, "0 to 0.3 eV": 0.94, "0 to 1.5 eV": 1.03}, "shares_at_the_fermi_level_percent": {"Co 3d": 74, "Y 4d": 12, "Fe 3d": 3, "the rest": 12}, "states_at_the_fermi_level_per_eV_per_atom_of_its_element": {"Y 4d": 0.46, "Fe 3d": 0.36, "Co 3d": 1.08}}, "structure": {"cell": {"a": 5.085, "c": 23.713}, "sites": [["Y", "3a", 0, 0, 0], ["Y", "6c", 0, 0, 0.142], ["Fe", "3b", 0, 0, 0.5], ["Co", "6c", 0, 0, 0.3303], ["Co", "18h", 0.1691, 0.8309, 0.2528]], "relaxed_in": "r²SCAN", "starting_structure": "a calculated one from the Open Quantum Materials Database"}, "ground_state": {"method": "r²SCAN", "program": "our DFT code", "energy_above_hull_meV_per_atom": 60, "magnetic_order": "ferromagnetic"}, "notes_on_the_results": {"notes": ["Within 1.5 eV of the Fermi level the density of states, per eV and atom and averaged over about 0.1 eV, is highest (1.78) at the lower end of that range. Within 1.5 eV of the Fermi level it is lowest (0.61) at −0.70 eV."]}, "run_times": {"this_property": ["Our DFT code, r²SCAN single point with density of states (12 atoms, 8×8×8 k-mesh, 15×15×15 k-mesh for the density of states, spin-polarised): 94 s on 16 vCPUs (AMD EPYC)."]}}